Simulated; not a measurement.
{"formula": "Sr2Se3", "space_group": "C2/c", "property": "infrared spectrum", "method": {"name": "r²SCAN+rVV10, from the harmonic vibrations at Γ and the Born charges, with the response to a field in r²SCAN", "program": "dft", "known_error": "In our tests of r²SCAN on 200 measured infrared and Raman lines of 41 crystals, half of the frequencies were within 1.6% and nine in ten within 7%, soft ones worst, but no intensity was compared with a measurement."}, "notes": ["By symmetry, the optical modes are 7Ag + 8Bg, seen in Raman spectra alone; and 6Au + 6Bu, seen in infrared spectra alone.", "Only a few kinds of bond are examined in naming a mode's motion, so it may also stretch others.", "The lines are at their harmonic, transverse frequencies. Stability away from Γ wasn't calculated. Intensities are areas, averaged over directions and for a mole of the formula as it's written. A relative one has the largest as 100, and is null where symmetry forbids the line. Brackets give the direction of the field that is absorbed. Only the main shares of the kinetic energy are given.", "The remaining notes are on the crystal's structure and ground state.", "The gap in r²SCAN+rVV10 is typically 20 to 30% too narrow, by our tests."], "caution": "Some of these results are doubtful; see the notes after them.", "values": {"infrared_active_lines": 12, "strongest_line_cm-1": 73, "its_intensity_km_per_mol": 206, "total_intensity_km_per_mol": 933, "highest_polar_longitudinal_frequency_cm-1": 218, "lines": [{"frequency_cm-1": 64, "symmetry": "Ag", "relative_intensity": null, "raman_active": true, "kinetic_energy": "Sr 77%, Se 23%"}, {"frequency_cm-1": 70, "symmetry": "Bg", "relative_intensity": null, "raman_active": true, "kinetic_energy": "Se 85%, Sr 15%"}, {"frequency_cm-1": 73, "symmetry": "Bu (⊥ b)", "relative_intensity": 100, "raman_active": false, "kinetic_energy": "Se 69%, Sr 31%"}, {"frequency_cm-1": 74, "symmetry": "Bg", "relative_intensity": null, "raman_active": true, "kinetic_energy": "Se 58%, Sr 42%"}, {"frequency_cm-1": 79, "symmetry": "Bu (⊥ b)", "relative_intensity": 5, "raman_active": false, "kinetic_energy": "Se 56%, Sr 44%"}, {"frequency_cm-1": 82, "symmetry": "Au (∥ b)", "relative_intensity": 3, "raman_active": false, "kinetic_energy": "Sr 73%, Se 27%"}, {"frequency_cm-1": 84, "symmetry": "Bg", "relative_intensity": null, "raman_active": true, "kinetic_energy": "Se 65%, Sr 35%"}, {"frequency_cm-1": 84, "symmetry": "Ag", "relative_intensity": null, "raman_active": true, "kinetic_energy": "Se 54%, Sr 46%"}, {"frequency_cm-1": 89, "symmetry": "Ag", "relative_intensity": null, "raman_active": true, "kinetic_energy": "Sr 62%, Se 38%"}, {"frequency_cm-1": 93, "symmetry": "Bg", "relative_intensity": null, "raman_active": true, "kinetic_energy": "Sr 55%, Se 45%"}, {"frequency_cm-1": 109, "symmetry": "Au (∥ b)", "relative_intensity": 20, "raman_active": false, "kinetic_energy": "Sr 91%"}, {"frequency_cm-1": 113, "symmetry": "Bu (⊥ b)", "relative_intensity": 61, "raman_active": false, "kinetic_energy": "Sr 53%, Se 47%"}, {"frequency_cm-1": 119, "symmetry": "Ag", "relative_intensity": null, "raman_active": true, "kinetic_energy": "Se 53%, Sr 47%"}, {"frequency_cm-1": 121, "symmetry": "Bg", "relative_intensity": null, "raman_active": true, "kinetic_energy": "Sr 72%, Se 28%"}, {"frequency_cm-1": 124, "symmetry": "Au (∥ b)", "relative_intensity": 41, "raman_active": false, "kinetic_energy": "Se 76%, Sr 24%"}, {"frequency_cm-1": 125, "symmetry": "Bu (⊥ b)", "relative_intensity": 44, "raman_active": false, "kinetic_energy": "Se 93%"}, {"frequency_cm-1": 135, "symmetry": "Bg", "relative_intensity": null, "raman_active": true, "kinetic_energy": "Se 95%", "motion": "turns Se₂ groups"}, {"frequency_cm-1": 141, "symmetry": "Au (∥ b)", "relative_intensity": 0, "raman_active": false, "kinetic_energy": "Se 88%", "motion": "turns Se₂ groups"}, {"frequency_cm-1": 143, "symmetry": "Bg", "relative_intensity": null, "raman_active": true, "kinetic_energy": "Se 82%, Sr 18%"}, {"frequency_cm-1": 144, "symmetry": "Bu (⊥ b)", "relative_intensity": 21, "raman_active": false, "kinetic_energy": "Se 81%, Sr 19%", "motion": "turns Se₂ groups"}, {"frequency_cm-1": 153, "symmetry": "Ag", "relative_intensity": null, "raman_active": true, "kinetic_energy": "Se 88%", "motion": "turns Se₂ groups"}, {"frequency_cm-1": 156, "symmetry": "Au (∥ b)", "relative_intensity": 66, "raman_active": false, "kinetic_energy": "Sr 52%, Se 48%"}, {"frequency_cm-1": 164, "symmetry": "Bu (⊥ b)", "relative_intensity": 89, "raman_active": false, "kinetic_energy": "Sr 62%, Se 38%"}, {"frequency_cm-1": 165, "symmetry": "Ag", "relative_intensity": null, "raman_active": true, "kinetic_energy": "Se 50%, Sr 50%"}, {"frequency_cm-1": 175, "symmetry": "Bg", "relative_intensity": null, "raman_active": true, "kinetic_energy": "Sr 58%, Se 42%"}, {"frequency_cm-1": 215, "symmetry": "Au (∥ b)", "relative_intensity": 3, "raman_active": false, "kinetic_energy": "Se 94%", "motion": "stretches Se–Se"}, {"frequency_cm-1": 217, "symmetry": "Ag", "relative_intensity": null, "raman_active": true, "kinetic_energy": "Se 95%", "motion": "stretches Se–Se"}]}, "structure": {"cell": {"a": 9.913, "b": 8.059, "c": 8.436, "beta": 123.27}, "sites": [["Sr", "8f", 0.1637, 0.2158, 0.1573], ["Se", "4e", 0, 0.9304, 0.25], ["Se", "8f", 0.1321, 0.4668, 0.4019]], "relaxed_in": "r²SCAN+rVV10", "starting_structure": "a calculated one from the Open Quantum Materials Database"}, "ground_state": {"method": "r²SCAN+rVV10", "program": "dft", "energy_above_hull_meV_per_atom": 79, "magnetic_order": "none"}, "notes_on_the_results": {"notes": ["The second strongest line, at 164 cm⁻¹, is 89% as strong as the strongest, so a small error could make them change places.", "The Born charges, as means over directions and each element's atoms, are 2.51 for Sr and −1.67 for Se. A line's dipole needn't follow from the mean Born charges, since their principal values run from −4.51 to 0.20 for Se."]}, "run_times": {"this_property": ["r²SCAN+rVV10 finite-difference Γ-point phonons with their ground state (10 atoms, 60 k-points): 77 s on 16 vCPUs (Intel Xeon).", "r²SCAN DFPT permittivity and Born charges with their ground state (10 atoms, 60 k-points, further k-points of its own for the field's response): 83 s on 16 vCPUs (Intel Xeon).", "Together these used 43 vCPU-minutes."]}}